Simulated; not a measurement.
{"formula": "RhPBr2", "space_group": "P3m1", "property": "refractive index and optical absorption", "method": {"name": "r²SCAN+rVV10 by independent particles, moved to HSE06's gap, without excitons, local fields, phonons or spin–orbit coupling", "program": "dft", "known_error": "In our tests on 54 crystals with direct gaps over 1.2 eV, it missed the refractive index measured below the gap by 3% on average, while Abbe numbers were about a quarter too high, and absorption near the edge was often only half the measured."}, "notes": ["Local fields would lower the index and the absorption most for light polarised perpendicular to its layers. In our tests on four layered semiconductors, that index less the one within the layers was 0.2 to 0.6 too high, so a large birefringence may be half the real one, and a small one many times too small or of the wrong sign.", "The onsets share the error of HSE06's gap. In our tests on 13 compounds of Ru, Rh or Os without moments, to which it gave under 2.3 eV, HSE06's gap was always wider than the measured one, by 0.35 eV on average.", "The remaining notes are on the crystal's structure and ground state.", "In our tests on compounds of Rh, Ir, Pd, Pt or Au with oxygen or a halogen, the gap in r²SCAN+rVV10 was typically 30 to 50% narrower than HSE06's, which may itself be too wide."], "caution": "Some of these results are doubtful; see the notes after them.", "values": {"refractive_index_at_long_wavelengths": 2.78, "electronic_permittivity": 7.7, "refractive_index_at_589_nm": 3.08, "refractive_index_at_589_nm_by_polarisation": {"across c": 3.13, "along c": 2.99}, "birefringence_at_long_wavelengths": 0.039, "birefringence_at_589_nm": 0.139, "abbe_number": null, "onset_of_direct_absorption_at_1_per_μm_eV": 2.71, "onset_above_band_gap_eV": 0.78, "onset_of_direct_absorption_at_10_per_μm_eV": 2.97, "direct_absorption_at_589_nm_per_μm": 0, "efficiency_of_an_ideal_solar_cell_0.5_μm_thick_by_direct_absorption_percent": 5.7}, "structure": {"cell": {"a": 3.552, "c": 8.013}, "sites": [["Rh", "1a", 0, 0, 0], ["P", "1b", "1/3", "2/3", 0.127], ["Br", "1b", "1/3", "2/3", 0.3997], ["Br", "1c", "2/3", "1/3", 0.7862]], "relaxed_in": "r²SCAN+rVV10", "starting_structure": "a calculated one from the Alexandria database"}, "ground_state": {"method": "r²SCAN+rVV10", "program": "dft", "energy_above_hull_meV_per_atom": 0, "magnetic_order": "none"}, "notes_on_the_results": {"notes": ["Every transition is moved up by 0.78 eV, which makes the least direct gap 2.69 eV, as in HSE06. The band gap in HSE06 is 1.92 eV, and without phonons nothing is absorbed between the two.", "The transition across r²SCAN+rVV10's least direct gap, at H, is allowed: its Kane energy 2|p|²/m is 1.05 eV, as a mean over polarisations (0.84 across c and 1.5 along c). That is summed over the 2 transitions within about 0.03 eV of the lowest. Another strong transition lies only 0.15 eV higher, and isn't counted.", "Up to 10 eV, the mean ε₂, smoothed by 0.1 eV, has peaks of 12 at 3.5 eV, 12 at 4.6 eV, 8.4 at 6.0 eV and 5.6 at 9.2 eV.", "The mean index rises by 0.3598 from 656 to 486 nm, for an Abbe number of 5.8, which doesn't count, since the crystal absorbs at or near those wavelengths.", "Sunlight (AM1.5G) offers 16.4 mA/cm² above the band gap of 1.92 eV, of which a film 500 nm thick on a mirror, with no reflection at its front, absorbs 3.9 by direct transitions. With only the radiative loss of a perfect absorber with that gap, a film's efficiency would be 5.7%. With so indirect a gap a real film also absorbs with a phonon's help, as silicon does, and could be far more efficient.", "Spin–orbit coupling, which is left out, narrows the least direct gap by 0.08 eV, and may move the onsets by as much."]}, "run_times": {"this_property": ["HSE06 single point with band energies (4 atoms, 243 k-points, bands at 3 k-points): 14 s on 16 vCPUs (AMD EPYC).", "r²SCAN+rVV10 single point with independent-particle optics (4 atoms, 243 k-points, 41 bands, k·p interpolation between the k-points): 18 s on 4 vCPUs (Intel Xeon).", "r²SCAN+rVV10 single point with independent-particle optics (4 atoms, 243 k-points, 1 k-point for the optics, 13 empty bands): 10 s on 4 vCPUs (Intel Xeon).", "Together these used 5.6 vCPU-minutes."]}}